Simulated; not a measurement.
{"property": "core-level binding energies and their shifts (XPS)", "surface": "α-cristobalite SiO₂(101) with 4.9 single silanols per nm²", "species": "What this step leaves on the surface.", "step": "Ligand's removal by a hydrogen atom, on α-cristobalite SiO₂(101) with 4.9 single silanols per nm²: first ZnCl₂ binds at O–H and loses Cl as HCl; and in this step an H atom takes the grafted group's Cl, as HCl", "equation": "O–ZnCl* + H → O–Zn* + HCl", "notation": "A star marks what is bound to the surface. The atoms before a grafted atom count the surface's hydrogens that its ligands have taken, and it may be bonded to more.", "molecules": ["ZnCl₂, zinc dichloride", "H, hydrogen atom", "HCl, hydrogen chloride"], "structure_from": "r²SCAN+rVV10 in our DFT code relaxed it, after a search with a learned potential. In that functional the step's energy is +0.19 eV, where a negative one is downhill. That doesn't show that the step occurs, and the product may have lower forms.", "series": ["Core levels after a step on α-cristobalite SiO₂(101) with 4.9 single silanols per nm²: first ZnL₂ binds at O–H and loses L as HL; and in this step an H atom takes the grafted group's L, as HL, changing the ligand L"], "slab": "The slab was cut from the bulk crystal, with two sheets of tetrahedra. Its lowest layers are held at the bulk's places, and their cut bonds are capped with H. Its top was annealed with the learned potential PET-MAD-S 1.6, and r²SCAN+rVV10 then chose among several forms. Here its cell has 64 O, 32 Si, 15 H and Zn in all, on 1.63 nm², which makes 0.61 of the added species per nm².", "definition": "A binding energy is the energy that takes one electron out of that atom's core shell, with the other electrons relaxed and the nuclei held, as in the main line of an X-ray photoelectron spectrum (XPS). It counts from the clean face's vacuum level, with the substrate's own lines held where they are on the clean face, as spectra are aligned in practice. A measured spectrum counts from the sample's Fermi level, and so lies several eV lower, so it's the distances between the lines here, the substrate's included, that compare with one. A shift is this line less the other, so that a positive one is a higher binding energy. Its initial-state part is the change in the depth of the shell's Kohn–Sham level without a hole, and its final-state part is the rest, which is negative where the hole is better screened. Satellites, multiplets and vibrations are left out.", "method": "Plane-wave PAW DFT in VASP 6.6.1, in r²SCAN, HSE06 and PBEsol, all on that one structure, with a cutoff of 450 eV, real-space projectors, Gaussian smearing of 0.05 eV, the Γ point, and the Coulomb kernel cut off across the vacuum. The PAW files are O, Si_GW, H and Zn. Each energy is the difference of two self-consistent total energies, with and without the hole (ΔSCF). The hole is spherical and has no spin, and the rest of the core is frozen. The runs are spin-polarised, with the total moment held at 1 μB. The electron leaves the slab. Our own classical correction turns the thin slab, with a hole in every cell, into a thick solid with one hole. It treats the hole as a charge in a layered dielectric (after Komsa and Pasquarello, Phys. Rev. Lett. 110, 095505, 2013), whose permittivity is the slab's own answer to a field in r²SCAN. With a hole the bands' fillings are held, with few or no empty bands, so VASP's warnings of too few bands and of their order are expected. The energy is minimised until a step gains under 3 meV, or for at most 21 steps (twice, if those still gain over 30), in PBEsol from the ground state's orbitals, and then in each other functional from the last one's. That aims at the state which grows out of the ground state, though where the hole pulls an empty level down, electrons can drift into it. Charges are Bader's, from critic2, and count the hole's own. They're only a rough guide to a shift, since a hole makes its atom's basin swell, and the border between two atoms of one element moves easily. So a species' gain of Bader electrons overstates what the hole draws from the slab, most of all where its atom is bonded to the surface. A bond here is a distance within about 0.4 Å of the sum of two covalent radii.", "scale": "The calculation gives only differences, so each functional is made to match one measured line of each element, which no shift depends on: Zn 2p3/2 at 1021.8 eV from the Fermi level in zinc (as given by the X-Ray Data Booklet), with HSE06 made to match r²SCAN on ZnMe2 gas instead; O 1s at 539.9 eV in H2O gas (as given by Ozaki et al., 2016); Si 2p3/2 at 107.1 eV in SiH4 gas (our estimate from the 107.3 eV that Ozaki et al., 2016 give for Si 2p, which we take for the doublet's centre). ", "known_errors": "Our lab check was on OH, water and small molecules on oxides, half of them on TiO₂. r²SCAN missed 14 measured shifts between two lines of one element in one sample by 0.30 eV on average, or 11% of their mean size (HSE06 by 0.31 eV and PBEsol by 0.29 eV), and by 1.1 at most, and had the right sign in 14 of the 14 of 0.2 eV or more. It missed 4 distances between lines of unlike elements by 0.34 eV on average, or 0.16% (HSE06 by 0.26 eV and PBEsol by 0.53 eV), and by 0.5 at most. That met our own marks. It had no case like this one, with such a species on this sort of substrate, so these values' errors may be larger. The scale of Zn is set in a metallic crystal, and carries over to other materials less well. On such scales r²SCAN's binding energies of gases were off from measurements by -0.1 to +0.1 eV for Sn, -1.2 to -0.3 eV for Ti, -1.1 to -0.3 eV for Cr, +0.3 to +0.4 eV for Fe and +0.2 to +0.9 eV for Co (at most 0.3%), and no other element was tested. A distance between such a line and another element's has that error too, and shifts between like compounds should be surer. On the molecules by which we chose the PAW files, r²SCAN's shifts differed on average from those of all-electron PySCF, whose whole core relaxes, by 0.14 eV for Zn (6%; 3 molecules; 0.29 eV in the final-state part alone), 0.03 eV for O (2%; 8 molecules; 0.05 eV in the final-state part alone) and 0.18 eV for Si (7%; 6 molecules; 0.11 eV in the final-state part alone). In tests on a few insulators and semiconductors, a line moved by 0.03 eV on average and 0.16 at most with the holes twice as far apart, at the same coverage (21 holes, in PBEsol); by 0.03 eV on average and 0.10 at most with a thicker slab (9 holes, in PBEsol); by 0.01 eV on average and 0.08 at most with a finer k-mesh (15 holes, in PBEsol); by 0.03 eV on average and 0.13 at most with a cutoff of 600 eV and exact projectors (9 holes, in r²SCAN). Between our thin slabs of one compound, the distance of the substrate's own lines from each other varies by up to about 0.4 eV (0.7 in SrTiO₃). No shift of a surface species from a free molecule was checked against measurements, and such a one also has the error of the face's vacuum level. The lines are for this coverage, and include the field of the species in the other cells. In three PBEsol tests outside metals, a quarter of the coverage moved a line by 0.14 to 0.37 eV, or 14 to 27% of the species' change to the vacuum level. A line also depends on its structure: bonds 0.02 Å shorter moved one molecule's Hf 4f by 0.22 eV.", "substrate": {"about": "Its own lines are of a hole on one atom near the clean slab's middle, which is only 4 Å under its outermost atoms, moved by their initial-state shifts to the mean of that element's atoms there.", "binding_energy_eV": {"Si 2p3/2": {"r²SCAN": 108.64, "HSE06": 108.69, "PBEsol": 108.4}, "O 1s": {"r²SCAN": 537.97, "HSE06": 537.95, "PBEsol": 537.94}}, "electronic_permittivity_in_the_slab's_middle_in_r²SCAN": 2.2, "change_of_the_vacuum_level_from_the_clean_face's_in_r²SCAN_eV": -0.13}, "lines": [{"line": "Zn 2p3/2", "atom": "Zn1", "which_is": "Zn, bonded to 2 O of the surface", "atoms_like_it_with_itself": 1, "bond_lengths_ang": {"surface O": [1.88, 2.24]}, "height_over_the_clean_face's_outermost_heavy_atom_ang": 0.9, "doubt": "The atom has a moment, so its measured line is split by the hole's spin, and this is only about the mean of those parts.", "binding_energy_eV": {"r²SCAN": 1028.59, "HSE06": 1028.73, "PBEsol": 1028.44}, "shifts": [{"from": "free ZnCl2's Zn bonded to 2 Cl", "eV": {"r²SCAN": -2.15, "HSE06": -2.09, "PBEsol": -2.2}, "initial-state_part_in_r²SCAN_eV": -1.81, "final-state_part_in_r²SCAN_eV": -0.34}], "in_r²SCAN": {"bader_charge_without_and_with_the_hole_e": [0.71, 1.41], "species'_gain_of_bader_electrons_with_the_hole": 0.3, "moment_without_and_with_the_hole_muB": [0.35, 0.38], "correction_for_the_hole's_images_already_included_eV": 2.1}}, {"line": "O 1s", "atom": "O2", "which_is": "surface O bonded to H and Si, and to Zn of the species", "atoms_like_it_with_itself": 1, "bond_lengths_ang": {"H": [0.96], "Si": [1.66], "species Zn": [2.24]}, "height_over_the_clean_face's_outermost_heavy_atom_ang": 0.0, "binding_energy_eV": {"r²SCAN": 539.33, "HSE06": 539.31, "PBEsol": 539.26}, "shifts": [{"from": "the substrate's own line", "eV": {"r²SCAN": 1.36, "HSE06": 1.36, "PBEsol": 1.32}, "initial-state_part_in_r²SCAN_eV": 1.13, "final-state_part_in_r²SCAN_eV": 0.23}], "in_r²SCAN": {"bader_charge_without_and_with_the_hole_e": [-1.41, -0.9], "correction_for_the_hole's_images_already_included_eV": 2.04}}, {"line": "O 1s", "atom": "O3", "which_is": "surface O bonded to Si, and to Zn of the species", "atoms_like_it_with_itself": 1, "bond_lengths_ang": {"Si": [1.6], "species Zn": [1.88]}, "hydrogen_bonds": ["accepted from O, 2.19 Å from the H"], "height_over_the_clean_face's_outermost_heavy_atom_ang": -0.4, "binding_energy_eV": {"r²SCAN": 536.41, "HSE06": 536.33, "PBEsol": 536.52}, "shifts": [{"from": "the substrate's own line", "eV": {"r²SCAN": -1.57, "HSE06": -1.62, "PBEsol": -1.42}, "initial-state_part_in_r²SCAN_eV": -0.94, "final-state_part_in_r²SCAN_eV": -0.63}], "in_r²SCAN": {"bader_charge_without_and_with_the_hole_e": [-1.48, -0.85], "correction_for_the_hole's_images_already_included_eV": 2.01}}], "agreement_of_the_functionals": {"shifts_whose_sign_they_agree_on": 3, "shifts_whose_sign_they_disagree_on": 0, "their_mean_span": "0.12 eV, or 7% of the shifts' mean size"}, "clean_face's_top_atoms'_binding_energies_in_r²SCAN_eV": ["O bonded to H and Si, 0.3 Å deep: 538.52", "O bonded to 2 Si, 1.3 Å deep: 538.13", "O bonded to 2 Si, 1.9 Å deep: 538.04", "O bonded to 2 Si, 2.9 Å deep: 537.98"], "structure": {"about": "In Å, with z along the outward normal. The atoms with lines are numbered, and the rest of the species and the slab's nearest atoms follow.", "cell_ang": [[12.857, 0.0, 0.0], [-2.052, 12.692, 0.0], [0.0, 0.0, 20.0]], "atoms": ["Zn1 0.00 0.00 0.00", "O2 1.97 0.66 -0.84", "O3 -1.30 0.51 -1.25", "H 2.66 0.10 -0.48", "Si -1.54 -0.26 -2.63", "Si 2.27 1.35 -2.32", "H -1.58 2.66 -0.93", "O 0.91 2.16 -2.65", "O -1.02 0.71 -3.85", "O 2.49 0.19 -3.42", "O 3.53 2.34 -2.21", "O -0.72 -1.66 -2.70", "O -3.07 -0.70 -2.94", "O -1.79 3.61 -0.92", "Si -0.24 2.12 -3.79", "O 2.41 -2.84 -1.15"]}, "run_times": ["the ground state of a slab in VASP, in PBEsol and then r²SCAN and then HSE06, with its answer to a field (112 atoms): 3,229 s on 16 vCPUs (AMD EPYC).", "a core hole of a slab in VASP, in PBEsol and then r²SCAN and then HSE06, 3 runs (112 atoms): 900 to 966 s each on 16 vCPUs (Intel Xeon)."]}